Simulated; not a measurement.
{"formula": "C10H10N4OS", "space_group": "P-1", "property": "refractive index and optical absorption", "method": {"name": "r²SCAN+rVV10 by independent particles, moved to HSE06's gap, without excitons, local fields, phonons or spin–orbit coupling", "program": "dft", "known_error": "In our tests on three crystals of molecules or rare-gas atoms the refractive index was 6 to 9% too high, partly because their relaxed cells are denser than the measured ones."}, "notes": ["Local fields, which are strong in a molecule or a molecular ion, would lower the index most along its bonds, and can halve the birefringence, though they hardly changed a carbonate's.", "The onsets rest on HSE06's gap, which is too narrow in such crystals, and leave out excitons, which lower a real edge and so take back much of that error, or reverse it. In our two tests, that gap lay 0.3 and 0.4 eV above the measured edge of absorption.", "Coordinates of k are in the reciprocal axes of the conventional cell.", "The remaining notes are on the crystal's structure and ground state.", "In a crystal of molecules, the gap in r²SCAN+rVV10 was typically 35 to 45% narrower than by G₀W₀ in our tests."], "values": {"refractive_index_at_long_wavelengths": 1.91, "electronic_permittivity": 3.65, "refractive_index_at_589_nm": 2.02, "refractive_index_at_589_nm_by_polarisation": {"at 35° from b": 1.56, "at 16° from c": 2.05, "at 46° from a": 2.37}, "birefringence_at_long_wavelengths": 0.643, "birefringence_at_589_nm": 0.807, "abbe_number": 9.5, "onset_of_direct_absorption_at_1_per_μm_eV": 3.32, "onset_above_band_gap_eV": 0.21, "onset_of_direct_absorption_at_10_per_μm_eV": 3.33, "direct_absorption_at_589_nm_per_μm": 0, "efficiency_of_an_ideal_solar_cell_0.5_μm_thick_by_direct_absorption_percent": 2.0}, "structure": {"cell": {"a": 5.702, "b": 7.647, "c": 12.485, "alpha": 81.31, "beta": 76.36, "gamma": 73.68}, "sites": [["C", "2i", 0.0009, 0.3227, 0.1519], ["C", "2i", 0.0424, 0.6083, 0.7452], ["C", "2i", 0.1437, 0.332, 0.3177], ["C", "2i", 0.17, 0.7666, 0.2122], ["C", "2i", 0.206, 0.7106, 0.1006], ["C", "2i", 0.2221, 0.1989, 0.113], ["C", "2i", 0.2551, 0.801, 0.3729], ["C", "2i", 0.2711, 0.4768, 0.7028], ["C", "2i", 0.3674, 0.2098, 0.279], ["C", "2i", 0.4069, 0.141, 0.1768], ["H", "2i", 0.0239, 0.7342, 0.0797], ["H", "2i", 0.1044, 0.0208, 0.5831], ["H", "2i", 0.1121, 0.383, 0.3979], ["H", "2i", 0.1439, 0.6319, 0.8964], ["H", "2i", 0.2566, 0.1426, 0.0344], ["H", "2i", 0.3046, 0.5665, 0.0972], ["H", "2i", 0.2709, 0.0207, 0.8088], ["H", "2i", 0.3038, 0.4455, 0.6176], ["H", "2i", 0.3159, 0.7909, 0.0401], ["H", "2i", 0.5114, 0.1646, 0.3275], ["O", "2i", 0.3821, 0.9824, 0.8632], ["N", "2i", 0.022, 0.8925, 0.3621], ["N", "2i", 0.0315, 0.1259, 0.7355], ["N", "2i", 0.3502, 0.7151, 0.2753], ["N", "2i", 0.4274, 0.4026, 0.7663], ["S", "2i", 0.3905, 0.8048, 0.4777]], "relaxed_in": "r²SCAN+rVV10", "starting_structure": "a measured one from the Crystallography Open Database"}, "ground_state": {"method": "r²SCAN+rVV10", "program": "dft", "energy_above_hull_meV_per_atom": 248, "magnetic_order": "none"}, "notes_on_the_results": {"notes": ["Every transition is moved up by 0.74 eV, which makes the least direct gap 3.32 eV, as in HSE06. The band gap in HSE06 is 3.11 eV, and without phonons nothing is absorbed between the two.", "The transition across r²SCAN+rVV10's least direct gap, at a point near k = (−0.35, 0.23, 0.21), is allowed: its Kane energy 2|p|²/m is 1.03 eV, as a mean over polarisations.", "Some polarisation reaches 1 per μm at 3.32 eV, and at 3.42 eV all of them do, a spread of 0.10 eV. The first polarisation lies at 47° from b and the last at 44° from b, 83° apart.", "Up to 10 eV, the mean ε₂, smoothed by 0.1 eV, has 5 peaks, of which the lowest in energy and the most prominent are 4.5 at 3.7 eV, 2.8 at 4.9 eV, 2.3 at 6.2 eV and 2.3 at 8.4 eV.", "Sunlight (AM1.5G) offers 1.3 mA/cm² above the band gap of 3.11 eV, of which a film 500 nm thick on a mirror, with no reflection at its front, absorbs 0.8 by direct transitions. With only the radiative loss of a perfect absorber with that gap, a film's efficiency would be 2.0%."]}, "run_times": {"this_property": ["HSE06 single point with band energies (52 atoms, 24 k-points, bands at 6 k-points): 30 s on 32 vCPUs (AMD EPYC).", "r²SCAN+rVV10 single point with independent-particle optics (52 atoms, 40 k-points, 20-point k-mesh for the optics, 206 bands, k·p interpolation between the k-points): 43 s on 16 vCPUs (AMD EPYC).", "r²SCAN+rVV10 single point with independent-particle optics (52 atoms, 40 k-points, 1 k-point for the optics, 73 empty bands): 29 s on 16 vCPUs (AMD EPYC).", "Together these used 35 vCPU-minutes."]}}